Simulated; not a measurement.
{"formula": "Na2CdGe2S6", "space_group": "Cc", "property": "an insulator's optical gap, which is its quasiparticle gap less the exciton's binding", "method": {"name": "G₀W₀ with the Bethe–Salpeter equation, starting from the crystal as relaxed in r²SCAN", "program": "dft", "as_run": ["Optical gap by G₀W₀ and the Bethe–Salpeter equation, in the DFT code, from r²SCAN's states on its structure from r²SCAN. Spin–orbit coupling, phonons and the ions' screening are left out."], "by_quantity": ["optical gap: G₀W₀ and the Bethe–Salpeter equation, for the lowest exciton, which may be dark or indirect"], "in_general": "The lowest singlet exciton's binding energy is taken off G₀W₀'s gap from r²SCAN, which copper can make 1 eV too low. Spin–orbit coupling, phonons and the ions' screening are left out. The result missed 45 measured optical gaps above 3 eV by 0.4 eV on average, against HSE06's 0.8. It was 0.3 eV too high in d⁰ and f⁰ oxides under 5 eV, probably partly because our basis is incomplete, and averaged 0.3 too low above 5 eV. The DFT code calculates the quasiparticle levels and solves the equation. Our own scripts extrapolate both in k-points and basis, subtract the binding from the gap, and use the Wannier–Mott formula for an exciton that is too wide.", "caveats": ["No parameter was fitted to measurement, but r²SCAN is G₀W₀'s usual start here because it came nearest to measured gaps in tests, which may have included this crystal."]}, "notes": ["Optical gap by G₀W₀ and the Bethe–Salpeter equation, in the DFT code, from r²SCAN's states on its structure from r²SCAN. Spin–orbit coupling, phonons and the ions' screening are left out."], "caution": "Some of these results are doubtful; see the notes after them.", "structure": {"cell": {"a": 7.338, "b": 12.692, "c": 11.657, "beta": 98.74}, "sites": [["Na", "4a", 0, 0.0091, 0], ["Na", "4a", 0.109, 0.3001, 0.6366], ["Cd", "4a", 0.1693, 0.2503, 0.2895], ["Ge", "4a", 0.0419, 0.6385, 0.512], ["Ge", "4a", 0.3565, 0.0234, 0.7637], ["S", "4a", 0.0962, 0.0553, 0.2746], ["S", "4a", 0.1125, 0.4327, 0.8468], ["S", "4a", 0.304, 0.3417, 0.1265], ["S", "4a", 0.3497, 0.1864, 0.8159], ["S", "4a", 0.3707, 0.2804, 0.485], ["S", "4a", 0.3908, -0.0012, 0.575]], "relaxed_in": "r²SCAN", "starting_structure": "a measured one from the Crystallography Open Database"}, "values": {"optical_gap_by_G₀W₀_and_the_Bethe–Salpeter_equation_in_eV": 3.66, "energy_of_the_lowest_direct_exciton_by_G₀W₀_and_the_Bethe–Salpeter_equation_in_eV": 3.66, "excess_of_the_least_direct_gap_over_the_band_gap_by_G₀W₀_before_the_exciton_in_eV": 0, "binding_energy_of_the_exciton_that_the_optical_gap_counts_in_eV": 0.41, "band_gap_by_G₀W₀_before_the_exciton_in_eV": 4.07, "is_found_to_have_a_dark_or_weak_lowest_exciton_with_no_bright_line_within_0.4_eV_(counted_as_no_if_its_brightness_isn't_calculated)": false}, "notes_on_the_results": {"notes": ["Band gap by G₀W₀: 4.07 eV, direct, at Γ.", "On r²SCAN's bands, all moved by one shift, the equation binds the lowest singlet exciton by 0.44 eV below the least direct gap, with an electronic permittivity of 3.99 in the random-phase approximation, after numerical corrections to the 0.48 and 0.43 eV that meshes of 18 and 48 k-points give. On G₀W₀'s own levels, by a run on a coarse mesh, that becomes 0.41 eV.", "Whether the lowest singlet is bright is not settled, since a finer mesh or more bands may change the order of the lowest levels.", "Optical gap: 3.66 eV, with a numerical error of about 0.06 eV."], "on_the_method": {"uncertainty_of_the_calculation": {"optical gap": "0.06 eV"}}}, "run_times": {"this_calculation": ["G₀W₀@r²SCAN quasiparticle energies with their ground state, 4 runs (22 atoms): from 21 s (4 k-points, 1,320 bands, 100 eV screening cutoff) to 1.7 min (3 k-points, 1,413 bands, 105 eV screening cutoff) on 16 vCPUs, summing to 4.8 min.", "G₀W₀@r²SCAN quasiparticle energies with their ground state (22 atoms, 3 k-points, 1,320 bands, 100 eV screening cutoff): 43 s on 4 vCPUs (AMD EPYC).", "G₀W₀@r²SCAN quasiparticle energies with their ground state (22 atoms, 3 k-points, 5,210 bands, 260 eV screening cutoff): 4.5 min on 60 vCPUs (AMD EPYC).", "r²SCAN single point with band energies (22 atoms, 18 k-points, bands at 4 k-points): 18 s on 4 vCPUs (Intel Xeon).", "r²SCAN single point with band energies, 2 runs (22 atoms, 75 k-points): 19 s (bands at 10 k-points) and 23 s (bands at 53 k-points) on 16 vCPUs (AMD EPYC).", "r²SCAN DFPT permittivity and Born charges with their ground state (22 atoms, 48 k-points, 288-point k-mesh for the field's response in a reduced basis): 7.0 min on 16 vCPUs (AMD EPYC).", "BSE@r²SCAN singlet and triplet excitons with their ground state and RPA screening, 4 runs (22 atoms): from 1.9 min (18 k-points, 17 valence and 7 conduction bands, 431 empty bands in the screening, 50 eV screening cutoff) to 20 min (18 k-points, 38 valence and 33 conduction bands, 1,406 empty bands in the screening, 110 eV screening cutoff) on 16 vCPUs, summing to 45 min.", "BSE@G₀W₀@r²SCAN singlet exciton with its quasiparticle energies and ground state (22 atoms, 18 k-points, 17 valence and 7 conduction bands, 1,218 empty bands in the screening, 100 eV screening cutoff): 39 min on 16 vCPUs (Intel Xeon).", "Together these used 30 vCPU-hours."]}}